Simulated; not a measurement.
{"formula": "Cs2ZnPdF6", "space_group": "Fm-3m", "property": "electric field gradients and quadrupole couplings", "method": {"name": "r²SCAN", "program": "dft", "known_error": "In our tests on 74 crystals, none a known magnet or with a U, 83 quadrupole couplings lay typically 10% from the measured ones, but small ones can be far off, and in four salts with nearly degenerate d orbitals Fe's Mössbauer splittings were mostly 1.6 to 3 times too large."}, "notes": ["The gradients are for atoms at rest. Vzz is the tensor's principal value of largest size. A coupling is the size of eQVzz/h, for the isotope's tabulated quadrupole moment Q (Stone, IAEA, INDC(NDS)-0833, 2021).", "The gradients are those of the magnetic state, whose order, uneven filling of the orbitals or slight distortion can give a site a gradient or an asymmetry that the structure's symmetry forbids. Where it makes a site's atoms differ, the largest is given. An NQR line leaves out the hyperfine field of that order, which would split it.", "The remaining notes are on the crystal's structure and ground state.", "r²SCAN can choose the wrong magnetic order, or give one to a crystal that really has none."], "caution": "The crystal's structure or ground state is in some doubt; see the notes after the results.", "structure": {"cell": {"a": 8.594}, "sites": [["Cs", "8c", 0.25, 0.25, 0.25], ["Zn", "4a", 0, 0, 0], ["Pd", "4b", 0.5, 0.5, 0.5], ["F", "24e", 0.2406, 0, 0]], "relaxed_in": "r²SCAN", "starting_structure": "a calculated one from the Alexandria database"}, "values": {"sites": {"Cs": {"Vzz_1e21_V_per_m2": -0.026, "asymmetry": 0.0, "isotope": "133Cs", "quadrupole_coupling_size_MHz": 0.0022, "highest_NQR_line_MHz": 0.0005}, "Zn": {"Vzz_1e21_V_per_m2": 0.128, "asymmetry": 0.0, "isotope": "67Zn", "quadrupole_coupling_size_MHz": 0.377, "highest_NQR_line_MHz": 0.113}, "Pd": {"Vzz_1e21_V_per_m2": null}, "F": {"Vzz_1e21_V_per_m2": 13.0, "asymmetry": 0.0, "Vzz_axis": "along ⟨100⟩ (along its bonds to Pd and Zn)"}}}, "ground_state": {"method": "r²SCAN", "program": "dft", "energy_above_hull_meV_per_atom": 28, "magnetic_order": "antiferromagnetic"}, "notes_on_the_results": {"notes": ["In 10²¹ V/m², Vzz comes out as +0.02 (asymmetry 0.00) at Pd. That isn't given as a value, since it's what is left of large parts that cancel, on which our codes have disagreed.", "Among the atoms of F, Vzz lies along 3 different directions.", "By Löwdin's projections, F's p orbital along the axis of Vzz holds 1.80 electrons, and the two across it 1.92 each on average. These counts move charge from anions to cations, so they compare only between sites with like neighbours, and to about 0.03 electron. In our tests an imbalance of under 0.2 electron followed the gradient poorly.", "The remaining notes are on the crystal's structure and ground state.", "Without a U, the gap in r²SCAN of a compound with moments on an open d shell can be several times too narrow."]}, "run_times": {"this_property": ["r²SCAN single point with electric field gradients (20 atoms, 108 k-points, spin-polarised): 39 s on 4 vCPUs (Intel Xeon).", "r²SCAN single point (20 atoms, 108 k-points, spin-polarised): 49 s on 4 vCPUs (Intel Xeon).", "Together these used 5.9 vCPU-minutes."]}}